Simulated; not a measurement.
{"formula": "Ba3V2O8", "space_group": "R-3m", "property": "relaxed structure and ground state", "method": {"name": "PBEsol", "program": "VASP 6.6.1", "in_general": "The crystal is relaxed with density functional theory in VASP, a plane-wave PAW code, using PBEsol, a GGA functional, with spin. DFT starts from a learned potential's guess (PET-MAD or PET-OMat) where that lies near the starting structure, and from the starting structure too where the guess goes far. A few collinear magnetic orders are tried wherever a moment survives, and the relaxation keeps the starting symmetry unless such an order lowers it. All this is at 0 K, for perfectly ordered crystals, without zero-point energy, spin–orbit coupling, a Hubbard U or long-range dispersion forces. VASP gives the energies, forces and stresses, and our own optimiser moves the atoms and the cell, with the stress corrected for the finite cutoff."}, "values": {"volume_Å3_per_atom": 15.47, "density_g_per_cm3": 5.3, "formation_energy_eV_per_atom": -2.958, "band_gap_eV": 3.77, "least_direct_gap_eV": 3.93, "magnetic_order": "none"}, "structure": {"cell": {"a": 5.737, "c": 21.169}, "sites": [["Ba", "3a", 0, 0, 0], ["Ba", "6c", 0, 0, 0.205], ["V", "6c", 0, 0, 0.4072], ["O", "6c", 0, 0, 0.3269], ["O", "18h", 0.1625, 0.8375, 0.5654]], "relaxed_in": "PBEsol", "starting_structure": "a measured one from the Crystallography Open Database", "before_relaxation": {"space_group": "R-3m", "cell": {"a": 5.773, "c": 21.339}, "sites": [["Ba", "3a", 0, 0, 0], ["Ba", "6c", 0, 0, 0.2051], ["V", "6c", 0, 0, 0.4073], ["O", "6c", 0, 0, 0.3282], ["O", "18h", 0.1616, 0.8384, 0.5655]]}}, "measured": ["Measured at an unlisted temperature: a = 5.773 Å and c = 21.339 Å (Solid State Sciences 10, 370, 2008; COD 9017819). The relaxed volume is 2.0% smaller. In the measured cell, the relaxed fractional coordinates put every atom within 0.03 Å of its measured place."], "notes_on_the_results": {"notes": ["Relaxed Ba₃V₂O₈: space group R-3m, 13 atoms in the primitive cell, 15.47 Å³ per atom, 5.30 g/cm³", "Neighbours: Ba1 has 12 O (6 at 2.73 and 6 at 3.32 Å). Ba2 has 10 O (1 at 2.58, 3 at 2.78 and 6 at 2.93 Å). V has 4 O (1 at 1.70 and 3 at 1.72 Å) [VO₄ tetrahedron]. O1 has 1 V at 1.70 Å and 4 Ba (1 at 2.58 and 3 at 3.32 Å). O2 has 1 V at 1.72 Å and 4 Ba (1 at 2.73, 1 at 2.78 and 2 at 2.93 Å). The shortest Ba–V distance is 3.51 Å, Ba–Ba 3.69 Å and V–V 3.93 Å.", "Formation energy: −2.958 eV per atom, from bcc Ba (space group Im-3m), bcc V (space group Im-3m) and O₂ molecules.", "Magnetism: no moments survive from a start with parallel spins.", "Band gap (PBEsol): 3.77 eV, indirect, from the zone-boundary point k = (0, 0, 1.5) to the zone-boundary point k = (0.5, 0, 0.5). The least direct gap is 3.93 eV, at the zone-boundary point k = (0.5, 0, 0.5). Here k is in the reciprocal axes of the conventional cell."]}, "run_times": {"this_calculation": ["VASP, PBEsol single point, 2 runs (13 atoms): 40 s (25 k-points, spin-polarised, light settings) and 63 s (108 k-points) on 16 vCPUs.", "The learned potential PET-OMat, finite-difference Hessian to precondition DFT's relaxation (13 atoms): 17 s on 4 vCPUs (AMD EPYC).", "VASP, PBEsol relaxation (13 atoms, 25 k-points, 4 steps): 84 s on 16 vCPUs (AMD EPYC).", "VASP, PBEsol single point with band energies (13 atoms, 4×4×4 k-mesh, bands at 95 k-points): 2.8 min on 16 vCPUs (Intel Xeon).", "Together these used 96 vCPU-minutes."]}}